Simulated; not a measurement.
{"formula": "Mn2CoSn", "space_group": "Imm2", "property": "vacancy", "of": {"defect": "Sn vacancy", "ends_as": "Co on Sn's site beside a vacancy of Co", "charge": 0}, "method": {"name": "r²SCAN supercell, relaxed in a fixed cell", "program": "dft", "known_error": "In 25 pure metals the vacancy's energy was 0.3 eV from the measured one on average and up to 1.1 eV off; no alloy or metallic compound was checked, and of magnetic compounds only two oxides, whose O vacancies were 0.3 and 0.9 eV too high."}, "notes": ["It is in an antiferromagnetic supercell of 64 atoms that repeats every 10.8 Å.", "The values leave out spin–orbit coupling.", "The remaining notes are on the crystal's structure and ground state.", "r²SCAN puts the magnetic metals Cr, Fe and Co too low in energy beside many of their compounds, so one that has been made can seem unstable, most of all where that element is among its competing phases. r²SCAN puts grey tin, the reference for Sn, about 0.1 eV per atom too far below white tin, the metal (against the real difference in Mehl et al., arXiv:2010.07168). So a metal's formation energy can be about 0.1 eV too high for each Sn atom, as our fit to measured intermetallics also finds, with a wide scatter. That changes its energy above the hull only where elemental Sn is a competing phase.", "r²SCAN can give a metal moments that are too large, or that the real one lacks, and can choose the wrong order.", "r²SCAN's large moments on Mn made several metals' volumes over 5% too large in our tests."], "caution": "Some of these results are doubtful; see the notes after them.", "structure": {"cell": {"a": 3.53, "b": 4.175, "c": 8.188}, "sites": [["Mn", "2a", 0, 0, 0], ["Mn", "2b", 0, 0.5, 0.2531], ["Co", "2a", 0, 0, 0.515], ["Sn", "2b", 0, 0.5, 0.7606]], "relaxed_in": "r²SCAN", "starting_structure": "a calculated one from the Materials Project"}, "values": {"formation_energy_with_its_atom_put_in_its_element_eV": 1.12, "the_same_with_no_atom_moved_eV": 1.95, "element_as": "grey Sn (space group Fd-3m)", "change_of_net_moment_muB": 0.6}, "ground_state": {"method": "r²SCAN", "program": "dft", "energy_above_hull_meV_per_atom": 142, "magnetic_order": "antiferromagnetic"}, "notes_on_the_results": {"notes": ["Relaxing moves the nearest atoms: 4 Co by between 2.58 Å inwards and 0.03 Å outwards; 8 Mn by 0.06 to 0.26 Å inwards. One Co atom moves into the empty site and leaves its own, so the defect is an antisite beside a vacancy of Co. The distances that shorten by 0.4 Å or more, to under 3.6 Å, are 1 Co–Mn from 5.50 to 2.63 Å, 2 Co–Mn from 4.63 to 2.63 Å, 1 Co–Mn from 4.22 to 2.68 Å, 1 Co–Co from 3.53 to 2.58 Å, 1 Mn–Mn from 3.53 to 3.12 Å, 2 Co–Co from 4.92 to 3.03 Å and 1 more, which may include new bonds.", "A learned potential (PET-OMat) gave DFT its first guess. It also pushed the atoms around this vacancy to look for other minima, and the lowest that it reached in that way led DFT to the form that counts. Such a search can miss a still lower one. Also relaxed: the same site from its first guess, 0.06 eV higher (its largest move is Mn's 0.31 Å and its shortest new contact is Mn–Mn at 2.93 Å).", "The crystal lies above a mixture that has elemental Sn, so Sn's chemical potential in it may be above the element's, which would raise the energy by as much.", "The remaining notes are on the crystal's structure and ground state.", "The crystal's relaxation began in space group F-43m with 4 atoms in the primitive cell, and didn't keep that symmetry.", "Against the structure on which the magnetic orders were first compared, the lowest one's relaxation strains the crystal by up to 26.4% and shifts atoms by up to 0.05 Å."]}, "run_times": {"this_property": ["The learned potential PET-OMat, relaxations of a supercell with a vacancy (63 atoms, 1 defect position): 36 s on 16 vCPUs (Intel Xeon).", "r²SCAN relaxation in a fixed cell, 4 runs (16 k-points, spin-polarised): from 2.2 min (63 atoms, 5 steps) to 10 min (63 atoms, 12 steps) on 16 vCPUs (AMD EPYC), summing to 18 min.", "r²SCAN single point, 3 runs (spin-polarised): from 22 s (8 atoms, 1,152 k-points) to 10 min (63 atoms, 144 k-points) on 16 vCPUs (AMD EPYC), summing to 12 min.", "r²SCAN single point (8 atoms, 128 k-points, spin-polarised): 14 s on 4 vCPUs (AMD EPYC).", "r²SCAN single point (63 atoms, 144 k-points, spin-polarised): 5.9 min on 32 vCPUs (AMD EPYC).", "Together these used 11 vCPU-hours.", "Its runs, timed or not, include those on the perfect crystal, but not any shared ones behind its element's energy."]}}